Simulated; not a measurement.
{"formula": "Bi3InO6", "space_group": "R-3", "property": "lattice thermal conductivity", "of": {"temperature_K": 300}, "method": {"name": "the phonons' Boltzmann equation with three-phonon, four-phonon and isotope scattering, and wave-like tunnelling between branches, on forces from r²SCAN", "program": "The DFT code, phono3py 4.13 and FourPhonon 1.3, with our own scripts for the force constants", "known_error": "In our tests near 300 K, some in PBEsol, crystals that were too anharmonic for this method or had imaginary modes came out at 0.3 to 4 times the measured value."}, "notes": ["The crystal is taken as perfectly ordered, and any mixing of its elements on one kind of site, as in a solid solution, would usually lower the conductivity, and greatly if their masses differ widely.", "An element's sites are numbered in the order in which the structure lists them.", "Wavevectors q are in the reciprocal axes of the conventional cell.", "The vibrations are calculated without spin–orbit coupling, which can shift them with such heavy atoms.", "The remaining notes are on the crystal's structure and ground state.", "With spin–orbit coupling a gap in r²SCAN is usually too narrow, so it needn't be nearer the real one than the gap without."], "caution": "Some of these results are doubtful; see the notes after them.", "structure": {"cell": {"a": 10.327, "c": 10.749}, "sites": [["Bi", "18f", 0.05, 0.2571, 0.2031], ["In", "3a", 0, 0, 0], ["In", "3b", 0, 0, 0.5], ["O", "18f", 0.0202, 0.1725, 0.8715], ["O", "18f", 0.0562, 0.2017, 0.3936]], "relaxed_in": "r²SCAN", "starting_structure": "a calculated one from the Alexandria database"}, "values": {"conductivity_W_per_m_K": null}, "ground_state": {"method": "r²SCAN", "program": "dft", "energy_above_hull_meV_per_atom": 59, "magnetic_order": "none"}, "notes_on_the_results": {"notes": ["The conductivity isn't settled, since at 300 K the calculated widths of its phonons are on average 11.9% of their frequencies, and we trust this perturbation theory only up to 8%. The fitted force constants give no imaginary phonon.", "The solution itself came to 1.18 W/(m K), as a mean over directions. That and the figures below may be far off, and count as no values. In our tests, crystals that were too anharmonic mostly came out at 0.4 to 0.9 times their measured conductivities, but CuI at 4 times. The force constants were fitted to the forces in 70 randomly displaced supercells, with Born charges found by perturbation theory with r²SCAN.", "By direction, the solution came to 1.16 W/(m K) in the plane of a and b, and 1.22 along c.", "The heat capacity is 2.15 MJ/(m³ K). In displacements as large as classical thermal motion's, the cubic forces are 17% of the harmonic ones. The strongest bonds set that figure, which says little of a loosely held atom. Over all the modes, most of which carry little heat, the phonons' widths are on average 11.9% of their frequencies. Four-phonon collisions make 24% of the scattering of those that carry the heat.", "Half of the heat is carried by phonons below 31 cm⁻¹, and nine tenths below 274, in a spectrum that reaches 629. Half is carried by free paths of over 8.6 nm, in modes that hold 0.50% of the heat capacity. Half is carried by phonons that are faster than 1.8 km/s, and half by those that live longer than 4.6 ps. These medians follow whichever modes still carry the heat, so more scattering can raise them.", "By frequency, in steps of 50 cm⁻¹ from zero, the shares of the heat are 66, 10, 6, 4, 3, 1, 2, 1 and 2%, with 4% above 450. By branch, counted from the lowest at each wavevector, the first 6 carry 15, 28, 22, 2, 1 and 1%, and the other 54 together 30%.", "These are the 8 modes with the largest shares of the heat on this mesh of 375 wavevectors, each with its number of equivalent wavevectors, its frequency, speed and lifetime, and their joint share: branch 3 at q = (0, 0, 1/5), ×2, 22 cm⁻¹, 3.4 km/s, 27 ps, 6.6%; branch 2 at q = (1/5, 0, 0), ×6, 16 cm⁻¹, 2.1 km/s, 20 ps, 6.4%; branch 3 at q = (1/5, 0, 0), ×6, 26 cm⁻¹, 3.3 km/s, 7.5 ps, 6.1%; branch 2 at q = (0, 1/5, 1/5), ×6, 19 cm⁻¹, 2.0 km/s, 22 ps, 5.4%; branch 3 at q = (0, 1/5, 1/5), ×6, 35 cm⁻¹, 3.3 km/s, 5.6 ps, 3.7%; branch 1 at q = (1/5, 0, 1/5), ×6, 17 cm⁻¹, 1.7 km/s, 17 ps, 3.2%; branch 1 at q = (1/5, 0, 0), ×6, 13 cm⁻¹, 1.8 km/s, 12 ps, 2.8%; branch 2 at q = (1/5, 0, 1/5), ×6, 21 cm⁻¹, 2.2 km/s, 9.2 ps, 2.7%. The modes nearest Γ also stand for the longer waves that the mesh misses, so their shares, and those of the lowest frequencies, depend on the mesh. The four-phonon rates are sampled at random, so the lifetime and share of a mode that is scattered mostly that way can be far off.", "It would be 20% higher without four-phonon scattering, the same with one isotope of each element, and the same by relaxation times, which treat every collision as resisting the flow. Tunnelling between modes gives 57% of it, or 0.67 W/(m K), which is left out of the shares of the heat above. Our own correction for the longest sound waves, which phono3py's mesh samples poorly, gives 7% of the conductivity. In grains of 100 nm, whose walls scatter every phonon, it is 1.10 W/(m K), or 93% as much. Of the heat in those grains, tunnelling aside, half is carried below 36 cm⁻¹ and nine tenths below 329, and the lowest three branches carry 59%. Tunnelling isn't calculated again for the mean values without four-phonon scattering, with one isotope of each element and in grains, but is held at 0.67 W/(m K).", "By the fitted force constants, the lowest optical mode at Γ is 49 cm⁻¹, with 76% of its kinetic energy on Bi and 16% on In (14% on In1); and the lowest mode of the waves that double the cell, at q = (0, 0, 3/2), is 32 cm⁻¹, moving the atoms mostly perpendicular to c, with 80% of its kinetic energy on Bi and 20% on O (11% on O2). Under 40 cm⁻¹ the fit can be off by tens of cm⁻¹, and can hide a weak instability.", "At 300 K its phonons are strongly damped. Heat then also shifts their frequencies, which is left out, and can change the value by a third or more.", "A separate calculation of its harmonic spectrum, by frozen waves, found no imaginary mode at its own wavevectors.", "The remaining notes are on the crystal's structure and ground state.", "Without spin–orbit coupling, a wide gap in r²SCAN of an oxide of Bi is typically within about 10% of the measured edge of absorption."]}, "run_times": {"this_property": ["Drawing of randomly displaced supercells: 2 s on 4 vCPUs (AMD EPYC).", "r²SCAN single point, 62 runs: from 11 s (100 atoms, 2 k-points) to 41 s (100 atoms, 2×2×2 k-mesh) on 16 vCPUs (AMD EPYC), summing to 21 min.", "r²SCAN single point, 12 runs (60 atoms, 4 k-points): 31 to 37 s each on 4 vCPUs (AMD EPYC), summing to 7.0 min.", "r²SCAN DFPT permittivity and Born charges with their ground state (20 atoms, 54 k-points, further k-points of its own for the field's response): 16 s on 16 vCPUs (AMD EPYC).", "phono3py and FourPhonon, phonon Boltzmann transport with three-phonon scattering and randomly sampled four-phonon processes, after a fit of force constants to given forces (20 atoms, 375 three-phonon q-points): 5.2 min on 16 vCPUs (AMD EPYC).", "Together these used 7.5 vCPU-hours."]}}